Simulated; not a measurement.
{"material": "amorphous Ge₂₈Si₉Se₆₃", "family": "chalcogenide glasses", "design": {"Ge": 28, "As": 0, "Sb": 0, "Si": 9, "Ga": 0, "chalcogens": {"Se": 100}}, "nominal_atomic_percent": {"Ge": 28, "Si": 9, "Se": 63.0}, "method": "A learned potential (a NEP fitted to r²SCAN-D3) cooled 16 melts of about 400 atoms from 1400 K at 0.5 K/ps in LAMMPS. The melts were cooled under 0.1 GPa, which was then released. The densities and neighbours are the potential's, at 300 K, over the 16 that stayed amorphous. The mean coordination counts an atom's neighbours, which lie within 1.18 times the sum of the covalent radii. The neighbours are counted in the same way. The rest are means over small cells, which the potential quenched faster. r²SCAN-D3 in the DFT code relaxed the atoms without spin, in a cell whose volume the potential had set, and HSE06 was run on the result. A gap lies between a cell's highest filled and lowest empty levels at Γ. The gap without tail states leaves about four orbitals per hundred atoms out of each band. The formation energy is from the elements' crystals, with no correction. The quench is many orders of magnitude faster than any real melt's, and the glass has no hydrogen or pores, so a deposited film may be denser or lighter. This composition may crystallise or unmix when it is really melted. In tests r²SCAN-D3 lowered the potential's resting cells by 20 to 75 meV/atom, so the potential's structures are approximate.", "check_against_measurements": {"summary": "This method's density was compared with 44 bulk chalcogenide glasses. It was 5% low on average and 12% low at worst, and a change between any two was off by 4.4% (root mean square). Between like glasses of one series it did no better than keeping the volume of an atom constant. The error follows the composition, for a reason that is unchecked. Ge–As–Se glasses with at most 25% Ge and at least 60% Se were 6 to 10% too light and GeS₂ 12%, while selenides with 33 to 40% Ge were within 2%, glasses with Ga within about 3%, and tellurides 0 to 5% too light. The number density is the same quantity over the known mean mass, so it has the same errors. No deposited film was compared, and nor was any gap, formation energy or coordination number.", "properties": {"density": {"bar": "met", "least_change_taken_as_resolved": "13%"}, "number density": {"bar": "met", "least_change_taken_as_resolved": "13%"}}}, "density_g_per_cm3": {"mean": 3.927, "standard_error": 0.019}, "atoms_per_nm3": {"mean": 32.571, "standard_error": 0.154}, "mean_coordination": {"mean": 2.729, "standard_error": 0.004}, "formation_energy_ev_per_atom": {"mean": -0.243, "standard_error": 0.004}, "r2scan_gap_ev": {"mean": 1.094, "standard_error": 0.119}, "r2scan_gap_without_tail_states_ev": {"mean": 1.76, "standard_error": 0.031}, "hse06_gap_ev": {"mean": 1.573, "standard_error": 0.12}, "hse06_gap_without_tail_states_ev": {"mean": 2.299, "standard_error": 0.035}, "each_glass_density_g_per_cm3": [4.008, 3.962, 3.943, 3.983, 3.98, 3.979, 3.839, 3.926, 3.973, 3.975, 3.954, 3.777, 3.78, 3.848, 3.974, 3.939], "neighbours": {"Ge": {"Ge": {"number": 0.186, "distance_angstrom": 2.574}, "Si": {"number": 0.003, "distance_angstrom": 2.487}, "Se": {"number": 3.491, "distance_angstrom": 2.44}}, "Si": {"Ge": {"number": 0.009, "distance_angstrom": 2.487}, "Se": {"number": 3.991, "distance_angstrom": 2.294}}, "Se": {"Ge": {"number": 1.552, "distance_angstrom": 2.44}, "Si": {"number": 0.57, "distance_angstrom": 2.294}, "Se": {"number": 0.003, "distance_angstrom": 2.368}}}, "small_cells": {"asked": 6, "relaxed": 6, "with_hse06": 6, "whose_relaxation_ended_early": 0, "with_crystalline_order": 0}, "run_times": ["a learned potential's quench at 0.5 K/ps in LAMMPS, 4 melts to a run, 4 runs (400 atoms): 4,365 to 4,528 s each on 4 vCPUs (Intel Xeon).", "a learned potential's quench of 6 small cells in LAMMPS (79 atoms): 217 s on 4 vCPUs (AMD EPYC).", "r²SCAN-D3 relaxation, 6 runs (78 to 79 atoms): 94 to 580 s each on 16 vCPUs (AMD EPYC, Intel Xeon).", "r²SCAN-D3 single point, 6 runs (78 to 79 atoms): 9 to 46 s each on 16 vCPUs (AMD EPYC, Intel Xeon).", "HSE06 single point, 6 runs (78 to 79 atoms): 21 to 66 s each on 16 vCPUs (AMD EPYC, Intel Xeon)."]}